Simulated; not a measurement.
{"material": "amorphous SiO₂/largely crystalline HfO₂ with an oxide layer of 75% Ti and 25% Te", "family": "dipole layers between amorphous silica and largely crystalline hafnia", "design": {"dopant": "Ti", "codopant": "Te", "share": 25}, "added_cations_1e14_per_cm2": {"Te": 1.81, "Ti": 5.44}, "method": "Learned potentials made this structure. NEP89 quenched the two films, and PET-MAD relaxed them, and then, with every mass set to 25 u, melted the middle of the stack at 5000 K, held it at 3200 K for 4.5 ps, cooled it to 1400 K in 9 ps and then to 100 K, and relaxed it. r²SCAN at 500 eV (PAW, Γ point, dipole correction) then relaxed it for up to 12 steps, towards 0.12 eV/Å. Atoms tagged 0 stayed where the potentials put them, and those tagged 2 moved as one body. The undoped stacks' and crystalline oxides' values were calculated beforehand in the DFT code, with the same PAW files. A threshold shift is the vacuum step of a blank, which is the same stack with a layer of HfO₂, less this stack's.", "check_against_measurements": "This method missed its check: for six elements, differences between mean shifts were 0.32 V off, where 0.25 was allowed and predicting no change gives 0.44. That supports a large change's direction, and not its size. The other quantities are unchecked. No measured shift was compared for Te. Measured with Ti alone, in other stacks: about +0.25 V for 1 nm of its oxide (Maeng et al., Applied Physics Letters 96, 082905, 2010).", "limits": "There is no silicon channel, gate metal or fixed charge, and the layer was put at the interface by hand. The potentials have no explicit long-range electrostatics. PET-MAD's energies favour large dipoles more than r²SCAN's do, so it probably exaggerates differences between layers. The slab's free faces can set its gap. The melt's height is fixed by an assumed volume for each oxide, which the added thickness mostly repeats.", "note": "This is one small glass. Its step scatters from glass to glass by 0.6 to 1.2 V, depending on the layer, so only the mean of many is a prediction. A state's shares are as the DFT code divides it among the atoms, and another division would give other shares.", "zero_of_the_shifts": "The blank only adds HfO₂ to HfO₂, which should shift nothing, yet its vacuum step lies 0.26 ± 0.05 V from that of the stack with no layer, for an unknown cause. So the zero of these shifts is unsure by about that much, and those from the blank were mostly more negative than the measured ones.", "threshold_shift_of_all_cells_V": {"mean": -0.373, "standard_error": 0.063, "cells": 126, "mean_from_the_stack_with_no_layer": -0.104}, "r2SCAN": {"vacuum_step_hafnia_less_silica_eV": -0.893, "slab_gap_eV": 2.679, "highest_filled_state_shares": {"Si": 0.0, "O": 0.95, "Hf": 0.05, "Ti": 0.0, "Te": 0.0}, "lowest_empty_state_shares": {"Si": 0.01, "O": 0.21, "Hf": 0.01, "Ti": 0.77, "Te": 0.0}, "threshold_shift_V": -0.651, "largest_force_left_eV_per_angstrom": 0.077, "dopants": {"Te": {"effective_coordination_number": 3.04, "oxygen_bond_angstrom": 1.881, "share_of_its_oxygens_on_Si": 0.0, "share_of_its_oxygens_on_Hf": 0.83}, "Ti": {"effective_coordination_number": 4.21, "oxygen_bond_angstrom": 1.855, "share_of_its_oxygens_on_Si": 0.45, "share_of_its_oxygens_on_Hf": 0.35}}, "Si_O_Si_bridges": 43, "oxygens_on_one_Si": 10, "O_O_bonds": 0}, "structure_from_the_learned_potentials": {"cell_angstrom": [10.5, 10.5, 29.0], "elements": "Si O Si Si Si O O O O Si O O Si O O O O O Si O O Si O O Si Si O Si O Si O O O O Si O O Si O Si O O O Si Si O Si Si Si O Si O O O Si O O O O O O O O Si O O O O O Si O O Hf O Hf O O O O O O Hf O O O Hf Hf O Hf O O Hf Hf Hf O O Hf O Hf O O Hf Hf Hf O Hf O O O Hf O O Hf Hf Hf O O O O O O Hf O O Hf O O O O O O O O O O Hf O O Hf Hf O O O O O O O Ti O O O Te Te Ti O O Ti O O Ti O O Ti O O Ti O O", "tags": "000010011100010000011100110110011101101110000110110000111001101111001000221212122212212122222111211121122122221122122121122111222221111112111111111111111111111111111111", "positions_angstrom": [[8.664, 9.329, 6.186], [10.185, 8.838, 6.125], [7.684, 6.596, 6.039], [7.259, 2.282, 8.465], [8.827, 8.089, 10.966], [2.057, 10.131, 6.107], [5.978, 1.662, 7.672], [2.803, 5.745, 11.452], [4.926, 7.426, 11.741], [2.807, 2.384, 9.057], [9.453, 3.037, 5.192], [3.985, 9.291, 7.582], [4.941, 5.082, 6.212], [9.815, 8.966, 10.015], [10.035, 4.465, 7.442], [1.264, 8.725, 8.171], [8.048, 9.364, 7.706], [1.68, 3.224, 8.239], [7.469, 8.053, 8.506], [7.938, 0.91, 16.524], [3.642, 7.274, 9.462], [1.818, 9.831, 12.163], [6.226, 5.941, 5.696], [8.746, 0.332, 5.576], [5.289, 4.343, 9.088], [4.105, 6.408, 10.774], [8.416, 2.32, 7.35], [7.865, 2.408, 11.489], [4.216, 3.155, 9.198], [5.539, 1.998, 6.126], [4.389, 0.881, 5.855], [0.421, 5.372, 12.551], [1.112, 7.248, 10.459], [7.77, 1.781, 9.961], [3.386, 0.126, 6.897], [2.384, 2.146, 10.606], [0.448, 4.832, 9.886], [2.026, 5.938, 6.06], [6.368, 2.972, 12.014], [4.669, 9.016, 11.712], [6.787, 3.79, 8.882], [6.88, 1.986, 5.203], [7.811, 8.13, 5.438], [4.512, 8.522, 8.884], [0.859, 4.606, 8.356], [7.882, 1.16, 12.56], [2.663, 2.027, 12.207], [1.22, 8.806, 6.55], [0.284, 5.963, 11.021], [5.201, 5.274, 10.397], [9.922, 4.499, 5.813], [8.8, 5.603, 5.417], [1.813, 5.718, 7.661], [5.887, 7.891, 8.365], [9.708, 8.91, 13.595], [2.283, 3.321, 13.089], [8.611, 8.696, 12.436], [4.932, 5.23, 7.816], [3.539, 5.602, 5.594], [1.692, 9.793, 10.544], [1.676, 0.838, 12.718], [0.9, 5.006, 5.296], [4.656, 9.535, 10.161], [0.879, 8.663, 9.726], [7.49, 8.144, 10.108], [9.78, 7.697, 14.632], [4.967, 3.49, 5.902], [1.839, 7.519, 5.807], [10.051, 4.978, 15.281], [8.409, 1.913, 5.779], [7.998, 6.759, 7.654], [3.024, 1.074, 8.14], [6.282, 5.286, 22.282], [7.394, 3.536, 21.991], [0.665, 6.831, 15.75], [10.115, 0.033, 21.794], [0.74, 5.318, 20.167], [7.724, 1.787, 23.805], [0.678, 8.967, 12.898], [4.915, 1.783, 23.757], [10.114, 3.529, 21.79], [3.618, 0.033, 23.38], [5.784, 2.814, 17.804], [2.145, 0.032, 21.988], [7.395, 0.038, 21.992], [6.963, 6.864, 19.604], [1.03, 1.783, 22.271], [3.056, 2.509, 16.635], [1.032, 8.783, 22.273], [2.473, 8.784, 23.803], [2.473, 1.786, 23.796], [8.87, 3.533, 23.378], [1.032, 5.282, 22.272], [10.354, 0.267, 19.696], [8.993, 3.491, 11.876], [4.122, 0.119, 15.952], [6.283, 8.787, 22.28], [8.47, 3.504, 17.67], [9.82, 3.911, 19.649], [4.185, 1.587, 12.574], [4.866, 0.036, 21.797], [7.508, 1.741, 18.48], [7.95, 9.412, 17.372], [8.869, 0.035, 23.38], [7.726, 5.284, 23.808], [4.963, 10.352, 19.618], [10.167, 1.784, 23.75], [4.916, 5.285, 23.756], [2.144, 7.033, 21.99], [6.279, 1.786, 22.281], [6.34, 1.073, 14.625], [1.005, 1.916, 20.136], [3.618, 7.032, 23.382], [3.616, 3.533, 23.38], [2.248, 2.518, 18.466], [10.112, 7.032, 21.79], [4.916, 8.783, 23.753], [8.613, 3.064, 14.541], [2.473, 5.283, 23.802], [6.209, 8.686, 20.17], [0.366, 6.59, 17.664], [8.872, 7.034, 23.381], [7.726, 8.79, 23.807], [3.796, 1.527, 19.349], [4.965, 3.448, 19.653], [10.225, 1.8, 15.911], [4.865, 7.034, 21.797], [10.168, 5.281, 23.746], [4.865, 3.533, 21.798], [2.145, 3.535, 21.985], [10.168, 8.778, 23.749], [2.103, 5.956, 14.702], [3.747, 9.16, 18.637], [8.55, 10.458, 18.985], [8.696, 5.603, 19.731], [3.648, 8.94, 16.713], [8.981, 2.117, 19.818], [7.394, 7.037, 21.997], [4.869, 1.988, 16.183], [10.28, 7.013, 19.48], [6.23, 1.743, 20.14], [0.533, 8.86, 20.041], [1.807, 8.545, 16.151], [6.076, 5.112, 20.15], [5.5, 3.443, 14.898], [6.003, 6.585, 17.876], [1.124, 0.602, 17.965], [2.531, 5.115, 13.18], [6.197, 10.49, 18.03], [5.824, 9.813, 12.483], [7.098, 8.232, 15.956], [6.171, 6.613, 16.01], [0.719, 0.11, 16.144], [5.924, 1.058, 12.877], [8.469, 7.849, 18.633], [3.273, 9.243, 12.509], [9.807, 3.528, 16.461], [0.492, 3.613, 17.9], [9.892, 9.48, 16.839], [5.926, 4.279, 13.403], [9.25, 6.531, 11.059], [3.261, 4.093, 19.066], [9.189, 4.542, 13.445], [4.506, 7.388, 15.77], [7.562, 5.275, 13.481], [8.291, 1.273, 14.741], [9.41, 10.323, 14.344], [4.44, 5.186, 13.286]]}, "structure_after_r2SCAN": {"cell_angstrom": [10.5, 10.5, 29.0], "elements": "Si O Si Si Si O O O O Si O O Si O O O O O Si O O Si O O Si Si O Si O Si O O O O Si O O Si O Si O O O Si Si O Si Si Si O Si O O O Si O O O O O O O O Si O O O O O Si O O Hf O Hf O O O O O O Hf O O O Hf Hf O Hf O O Hf Hf Hf O O Hf O Hf O O Hf Hf Hf O Hf O O O Hf O O Hf Hf Hf O O O O O O Hf O O Hf O O O O O O O O O O Hf O O Hf Hf O O O O O O O Ti O O O Te Te Ti O O Ti O O Ti O O Ti O O Ti O O", "tags": "000010011100010000011100110110011101101110000110110000111001101111001000221212122212212122222111211121122122221122122121122111222221111112111111111111111111111111111111", "positions_angstrom": [[8.664, 9.329, 6.186], [10.185, 8.838, 6.125], [7.684, 6.596, 6.039], [7.259, 2.282, 8.465], [8.879, 8.078, 10.964], [2.057, 10.131, 6.107], [5.978, 1.662, 7.672], [2.916, 5.774, 11.476], [5.058, 7.439, 11.703], [2.819, 2.389, 9.046], [9.453, 3.037, 5.192], [3.985, 9.291, 7.582], [4.941, 5.082, 6.212], [9.881, 8.981, 10.056], [10.035, 4.465, 7.442], [1.264, 8.725, 8.171], [8.048, 9.364, 7.706], [1.68, 3.224, 8.239], [7.469, 8.053, 8.506], [8.463, 1.128, 16.372], [3.672, 7.27, 9.475], [1.946, 9.776, 12.148], [6.226, 5.941, 5.696], [8.746, 0.332, 5.576], [5.305, 4.34, 9.079], [4.202, 6.421, 10.772], [8.416, 2.32, 7.35], [7.98, 2.387, 11.403], [4.225, 3.164, 9.183], [5.539, 1.998, 6.126], [4.389, 0.881, 5.855], [0.517, 5.372, 12.512], [1.173, 7.222, 10.424], [7.828, 1.73, 9.904], [3.386, 0.126, 6.897], [2.435, 2.113, 10.596], [0.484, 4.812, 9.888], [2.026, 5.938, 6.06], [6.473, 2.927, 11.898], [4.788, 9.028, 11.68], [6.803, 3.782, 8.889], [6.88, 1.986, 5.203], [7.811, 8.13, 5.438], [4.512, 8.522, 8.884], [0.859, 4.606, 8.356], [8.0, 1.162, 12.498], [2.755, 1.985, 12.185], [1.22, 8.806, 6.55], [0.338, 5.96, 10.998], [5.27, 5.27, 10.386], [9.922, 4.499, 5.813], [8.8, 5.603, 5.417], [1.813, 5.718, 7.661], [5.887, 7.891, 8.365], [9.863, 8.88, 13.57], [2.367, 3.283, 13.044], [8.716, 8.644, 12.457], [4.932, 5.23, 7.816], [3.539, 5.602, 5.594], [1.805, 9.744, 10.534], [1.785, 0.78, 12.702], [0.9, 5.006, 5.296], [4.695, 9.549, 10.138], [0.93, 8.652, 9.731], [7.541, 8.141, 10.106], [9.913, 7.719, 14.663], [4.967, 3.49, 5.902], [1.839, 7.519, 5.807], [10.314, 5.006, 15.138], [8.409, 1.913, 5.779], [7.998, 6.759, 7.654], [3.024, 1.074, 8.14], [6.78, 5.444, 22.049], [7.891, 3.694, 21.759], [0.947, 6.883, 15.624], [10.613, 0.192, 21.561], [1.212, 5.468, 19.94], [8.222, 1.945, 23.573], [0.833, 8.857, 12.863], [5.413, 1.942, 23.525], [10.612, 3.687, 21.557], [4.115, 0.192, 23.148], [6.28, 3.015, 17.62], [2.643, 0.191, 21.756], [7.893, 0.197, 21.759], [7.425, 7.018, 19.389], [1.528, 1.942, 22.038], [3.579, 2.508, 16.463], [1.53, 8.942, 22.041], [2.971, 8.943, 23.571], [2.97, 1.944, 23.564], [9.367, 3.692, 23.146], [1.53, 5.44, 22.039], [10.798, 0.423, 19.477], [9.118, 3.458, 11.756], [4.352, 0.031, 15.852], [6.78, 8.946, 22.047], [8.947, 3.672, 17.548], [10.299, 4.072, 19.428], [4.291, 1.562, 12.541], [5.364, 0.195, 21.565], [7.976, 1.943, 18.317], [8.443, 9.598, 17.2], [9.367, 0.194, 23.148], [8.224, 5.443, 23.575], [5.41, 10.471, 19.388], [10.665, 1.943, 23.517], [5.414, 5.443, 23.524], [2.642, 7.192, 21.757], [6.777, 1.945, 22.048], [6.615, 0.816, 14.6], [1.501, 2.037, 19.914], [4.116, 7.191, 23.149], [4.113, 3.692, 23.148], [2.726, 2.653, 18.252], [10.61, 7.191, 21.557], [5.414, 8.942, 23.521], [9.012, 2.987, 14.408], [2.97, 5.442, 23.57], [6.718, 8.877, 19.917], [0.699, 6.58, 17.5], [9.37, 7.192, 23.149], [8.224, 8.948, 23.574], [4.287, 1.653, 19.11], [5.436, 3.619, 19.427], [10.929, 1.931, 15.71], [5.362, 7.192, 21.564], [10.665, 5.44, 23.514], [5.362, 3.692, 21.566], [2.642, 3.694, 21.752], [10.666, 8.937, 23.517], [2.369, 5.948, 14.638], [4.242, 9.203, 18.474], [8.929, 10.605, 18.836], [9.15, 5.765, 19.563], [4.037, 8.813, 16.571], [9.509, 2.24, 19.614], [7.892, 7.196, 21.764], [5.355, 1.793, 16.209], [10.722, 7.164, 19.305], [6.712, 1.913, 19.937], [0.984, 9.012, 19.812], [2.189, 8.48, 16.041], [6.541, 5.273, 19.91], [5.908, 3.169, 14.707], [6.445, 6.802, 17.656], [1.651, 0.699, 17.779], [2.774, 5.053, 13.166], [6.552, 10.804, 17.709], [5.971, 9.85, 12.382], [7.406, 8.546, 15.795], [6.709, 6.822, 15.808], [1.268, 0.244, 15.971], [6.032, 1.061, 12.883], [8.926, 7.996, 18.398], [3.411, 9.226, 12.512], [10.248, 3.555, 16.287], [0.962, 3.71, 17.697], [10.366, 9.693, 16.692], [6.16, 4.205, 13.317], [9.304, 6.52, 11.026], [3.724, 4.236, 18.839], [9.418, 4.492, 13.346], [4.977, 7.374, 15.483], [7.764, 5.197, 13.434], [8.498, 1.238, 14.54], [9.656, 10.349, 14.22], [4.633, 5.072, 13.278]]}, "run_times": ["melt and quench of 2 cells with the learned potential PET-MAD, 64 runs (168 atoms): 2,744 to 5,994 s each on 4 vCPUs (AMD EPYC, Intel Xeon).", "r²SCAN relaxation, 128 runs (168 atoms): 97 to 1,153 s each on 16 vCPUs (AMD EPYC, Intel Xeon).", "HSE06 single point, 4 runs (168 atoms): 422 to 689 s each on 16 vCPUs (AMD EPYC, Intel Xeon)."]}